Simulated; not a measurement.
{"formula": "Gd2PCl2", "space_group": "P-3m1", "property": "relaxed structure and formation energy", "method": {"name": "r²SCAN+rVV10", "program": "dft", "known_error": "On layered crystals in our tests, it missed measured formation enthalpies by 0.08 eV per atom and volumes by 1.9% on average. Its competing phases and elements may have used any of our builds. Put on one zero, their energies agreed within 0.13 meV per atom in nine of ten, but about one magnetic run in fifty ended in another state."}, "notes": ["A learned potential took the relaxation's first steps, and DFT finished it. No distortion of lower symmetry was looked for, except any that an order of spins or orbitals brings, so the crystal may be unstable against one.", "The hull is built from a list of measured and predicted phases of these elements, in the same method. Most of those were relaxed by a learned potential and then loosely by DFT, which in a few left the potential's cell as it was.", "The states at the Fermi level are averaged over about 0.1 eV.", "Our list of phases has no other structure of this formula, so none was compared.", "Without a U, r²SCAN+rVV10 can turn an insulating oxide or halide with moments into a metal."], "caution": "Some of these results are doubtful; see the notes after them.", "values": {"formation_energy_eV_per_atom": -2.254, "energy_above_hull_meV_per_atom": 0, "cohesive_energy_eV_per_atom": 5.2, "band_gap_eV": 0.0, "states_at_fermi_level_per_eV_per_atom": 0.31, "unenhanced_sommerfeld_coefficient_mJ_per_K2_per_mol_of_atoms": 0.74, "density_g_per_cm3": 5.45, "volume_Å3_per_atom": 25.37, "magnetic_order": "antiferromagnetic", "kind_of_order_is_decided_in_this_method": true, "net_moment_μB_per_formula_unit": 0.0, "dimensions_of_bonding": 2, "is_polar": false, "nearest_neighbours_Å": {"Gd–P": 2.78, "Gd–Cl": 2.82}, "neighbours": {"Gd": "3 P at 2.78 Å and 3 Cl at 2.82 Å [GdP₃Cl₃ octahedron]", "P": "6 Gd at 2.78 Å", "Cl": "3 Gd at 2.82 Å"}, "shortest_distances_of_other_pairs_Å": {"Gd–Gd": 3.88}, "lowest_mixture_of_other_formulas": [{"formula": "Gd6P5Cl", "space_group": "C2/m", "share_of_atoms": 0.48, "formation_energy_eV_per_atom": -1.883, "structure_is_by_analogy": true}, {"formula": "GdCl2", "space_group": "R3m", "share_of_atoms": 0.36, "formation_energy_eV_per_atom": -2.429, "structure_is_from": "Alexandria"}, {"formula": "GdCl3", "space_group": "P6_3/m", "share_of_atoms": 0.16, "formation_energy_eV_per_atom": -2.69, "structure_is_from": "the Materials Project"}], "energy_above_that_mixture_meV_per_atom": -45}, "structure": {"cell": {"a": 3.978, "c": 9.257}, "sites": [["Gd", "2d", "1/3", "2/3", 0.169], ["P", "1a", 0, 0, 0], ["Cl", "2d", "1/3", "2/3", 0.6547]], "relaxed_in": "r²SCAN+rVV10", "before_relaxation": {"source": "a calculated one from the Alexandria database", "space_group": "P-3m1", "cell": {"a": 4.004, "c": 10.002}, "sites": [["Gd", "2d", "1/3", "2/3", 0.1563], ["P", "1a", 0, 0, 0], ["Cl", "2d", "1/3", "2/3", 0.6792]]}}, "notes_on_the_results": {"notes": ["Through its 3 P and 3 Cl, Gd shares edges with 9 Gd, and corners with 3 Gd (Gd–P–Gd 180°).", "The strongest bonds, judged by their lengths, form layers, and the shortest contact between those is Cl–Cl at 3.67 Å.", "The formation energy is relative to ferromagnetic hcp Gd, black P (measured enthalpies usually start from red P or else from white P, which lies higher) and Cl₂ molecules.", "r²SCAN+rVV10 can choose the wrong magnetic order in a metal."]}, "run_times": {"relaxation_and_ground_state": ["The learned potential PET-OMat, first guess at the structure, which DFT may not use (5 atoms): 8 s on 4 vCPUs (Intel Xeon).", "r²SCAN+rVV10 single point, 7 runs (5 atoms, spin-polarised): from 5 s (72 k-points) to 20 s (400 k-points, light settings) on 4 vCPUs, summing to 95 s.", "r²SCAN+rVV10 single point, 10 runs (10 atoms, spin-polarised, light settings): from 7 s (225 k-points) to 18 s (288 k-points) on 16 vCPUs, summing to 1.9 min.", "r²SCAN+rVV10 relaxation, 3 runs (5 atoms, spin-polarised): from 21 s (400 k-points, 7 steps) to 71 s (882 k-points, 5 steps) on 4 vCPUs (Intel Xeon), summing to 1.9 min.", "r²SCAN+rVV10 relaxation, 2 runs (spin-polarised): 20 s (5 atoms, 1,152 k-points, 5 steps) and 38 s (10 atoms, 576 k-points, 4 steps) on 16 vCPUs (Intel Xeon).", "r²SCAN+rVV10 single point with band energies (10 atoms, 576 k-points, bands at 241 k-points, spin-polarised): 50 s on 16 vCPUs (Intel Xeon).", "Together these used 74 vCPU-minutes."]}}